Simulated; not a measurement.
{"material": "VPt₃ on β-Ga₂O₃(001)", "family": "contacts to zinc oxide and gallium oxide", "design": {"semiconductor": "beta-Ga2O3", "face": "(001)", "contact": "VPt3"}, "name": "VPt₃ on β-Ga₂O₃(001)", "semiconductor": "beta-Ga2O3", "semiconductor_face": "(001)", "contact": "VPt3", "contact_structure": "relaxed from COD 2311011", "contact_space_group": "I4/mmm", "spin": "none, so any magnetic order is left out", "terminating_element": null, "segregated_element": null, "method": "Periodic cells of alternating semiconductor and contact, each with two interfaces and its own orientation of the contact, which takes the strain. The learned potential PET-MAD chose each cell's endings and arrangement. The DFT code then relaxed all but the semiconductor's middle in r²SCAN (PAW, 480 eV). A barrier joins r²SCAN's Fermi level to the bulk's HSE06 band edges through the electrostatic potential in that middle. It and the interface energy are means of the cell's two interfaces. The interface energy is against the bulk semiconductor and the strained contact, whose strain energy is the learned potential's, at the chemical potentials given, which are in the middle of any range that is left free, and against the pure element for any added atoms. That with no reservoir has each cell at the potentials that favour it least, of those that the two crystals allow. A relaxation has settled once its forces are under 0.12 eV/Å and the next step promises under 0.03 eV, or once they are under 0.35 eV/Å and two steps have gained under 0.03 eV.", "check_against_measurements": {"summary": "This method failed its comparison with measurements on such contacts. Against published electron barriers of 28 contacts on ZnO and β-Ga₂O₃, it was 0.57 eV off (root mean square), and 0.28 eV too low on average. The difference between two contacts was 0.75 eV off, which is worse than the 0.25 eV of predicting none, as it makes barriers vary with the metal far more than measured ones do. Compounds and interface energies are unchecked. That comparison came before the search was made to favour stoichiometric faces, and a rerun of most of its cases was still worse than predicting none. The calculated gaps of ZnO and β-Ga₂O₃ are only 2.50 and 4.19 eV, against a measured 3.35 (as quoted in Allen's thesis, University of Canterbury, 2008) and 4.88 (as quoted by Mock et al., Physical Review B 96, 245205, 2017), so hole barriers are probably too low. So these values are this method's, and aren't known to be a real contact's.", "properties": {}}, "notes": ["every interface is clean and at 0 K; the search lets the outer 3 to 4 Å of each crystal mix, which for a reactive metal can take up most or all of the contact, as that may be only 11 Å thick", "the search is short and can miss the lowest arrangement, and the barriers have no image lowering or band bending", "the k-mesh is shifted to leave out the zone's centre, so states at a band's very edge aren't sampled; a negative barrier means that the Fermi level lies in the band, and its size is rough", "in choosing the cells, any more or less O than a stoichiometric face has was priced at whichever end of the semiconductor's range of chemical potentials favours it least"], "caution": "Some of these results are doubtful; see the notes after them.", "electron_barrier_eV": 0.58, "hole_barrier_eV": 3.6, "hse06_band_gap_eV": 4.19, "interface_energy_J_per_m2": 1.61, "interface_energy_with_no_reservoir_J_per_m2": 2.07, "values_are": "means over the cells", "cells_without_a_result": 0, "barrier_standard_error_eV": 0.18, "barrier_standard_error_is": "from the difference between a cell's two interfaces", "chemical_potentials_against_the_elements_eV": {"Ga": -2.61, "O": -1.74, "V": -0.98, "Pt": -0.33}, "cells": [{"contact_face": "(103)", "contact_strains_percent": [5.2, -1.8], "area_angstrom2": 55.9, "formula": "Ga48O72Pt36V16", "electron_barrier_eV": 0.62, "hole_barrier_eV": 3.56, "interface_energy_J_per_m2": 1.6, "k_mesh": [4, 4, 1], "largest_force_eV_per_angstrom": 0.089, "relaxation_settled": true, "thickest_mixed_layer_angstrom": 0.0, "contact_atoms": 52, "contact_atoms_over_3.6_angstrom_from_the_semiconductors": 34, "structure_from_the_learned_potential": {"lattice_angstrom": [[4.557, 6.128, 0.0], [-4.557, 6.128, 0.0], [-2.437, 0.764, 37.047]], "species": ["Pt", "Pt", "Pt", "Pt", "V", "V", "Pt", "Pt", "Pt", "Pt", "Pt", "V", "V", "Pt", "V", "O", "O", "O", "Ga", "Ga", "Ga", "O", "O", "O", "Ga", "Ga", "Ga", "O", "O", "O", "O", "O", "O", "Ga", "Ga", "Ga", "O", "O", "O", "Ga", "Ga", "Ga", "O", "O", "O", "O", "O", "O", "Ga", "Ga", "Ga", "O", "O", "O", "Ga", "Ga", "Ga", "O", "O", "O", "O", "O", "O", "Ga", "Ga", "Ga", "O", "O", "O", "Ga", "Ga", "Ga", "O", "O", "O", "O", "O", "O", "Ga", "Ga", "Ga", "O", "O", "O", "Ga", "Ga", "Ga", "O", "O", "O", "O", "O", "O", "Ga", "Ga", "Ga", "O", "O", "O", "Ga", "Ga", "Ga", "O", "O", "O", "O", "O", "O", "Ga", "Ga", "Ga", "O", "O", "O", "Ga", "Ga", "Ga", "O", "O", "O", "O", "O", "O", "Ga", "Ga", "Ga", "O", "O", "O", "Ga", "Ga", "Ga", "O", "O", "O", "V", "V", "V", "Pt", "Pt", "Pt", "Pt", "Pt", "Pt", "V", "V", "Pt", "Pt", "Pt", "Pt", "Pt", "Pt", "V", "V", "Pt", "Pt", "Pt", "Pt", "Pt", "Pt", "V", "V", "Pt", "Pt", "Pt", "Pt", "Pt", "Pt", "V", "V", "Pt", "Pt"], "cartesian_positions_angstrom": [[-0.734, 8.796, -15.372], [-2.8, 6.87, -14.691], [-0.456, 4.016, -14.858], [1.744, 5.636, -15.208], [1.878, 8.194, -14.354], [-0.409, 11.403, -14.367], [-0.238, 6.716, -13.763], [-0.467, 1.427, -13.146], [1.831, 3.256, -13.532], [0.045, 9.317, -12.843], [-1.803, 3.766, -12.54], [-3.229, 5.693, -12.466], [0.301, 4.989, -12.203], [2.921, 5.123, -12.029], [1.679, 7.468, -11.88], [0.168, 6.198, -10.762], [-3.092, 6.305, -10.77], [2.926, 6.579, -10.571], [1.593, 3.435, -10.348], [-0.065, 9.586, -10.36], [-1.478, 3.378, -10.193], [1.456, 8.458, -9.972], [0.082, 2.428, -9.836], [-1.51, 8.457, -9.921], [-1.52, 6.602, -9.553], [0.01, 0.549, -9.462], [1.512, 6.587, -9.241], [-0.015, 10.859, -8.938], [-1.519, 4.729, -8.885], [1.544, 4.679, -8.805], [-3.032, 6.749, -8.144], [-0.035, 6.749, -8.108], [3.067, 6.77, -8.04], [-3.042, 4.848, -7.46], [3.042, 4.82, -7.422], [0.003, 4.818, -7.405], [1.518, 9.051, -7.212], [0.001, 2.932, -7.11], [-1.522, 9.054, -7.142], [-3.036, 8.073, -6.805], [-0.004, 8.105, -6.788], [-1.522, 1.988, -6.749], [-1.529, 5.175, -6.29], [0.01, 11.294, -6.296], [1.519, 5.214, -6.271], [3.033, 7.602, -5.021], [0.004, 7.612, -5.044], [-3.039, 7.598, -5.046], [-1.519, 4.751, -4.484], [0.0, 10.878, -4.484], [1.519, 4.751, -4.484], [-1.519, 9.885, -4.196], [0.0, 3.757, -4.196], [1.519, 9.885, -4.196], [-1.519, 7.976, -3.866], [0.0, 1.848, -3.866], [1.519, 7.976, -3.866], [-1.519, 6.085, -3.178], [0.0, 12.213, -3.178], [1.519, 6.085, -3.178], [3.038, 8.141, -2.462], [0.0, 8.141, -2.462], [-3.038, 8.141, -2.462], [3.038, 6.251, -1.775], [0.0, 6.251, -1.775], [-3.038, 6.251, -1.775], [3.038, 4.341, -1.445], [0.0, 4.341, -1.445], [-3.038, 4.341, -1.445], [-1.519, 3.348, -1.156], [0.0, 9.476, -1.156], [1.519, 3.348, -1.156], [-1.519, 6.604, -0.616], [0.0, 0.476, -0.616], [1.519, 6.604, -0.616], [-1.519, 2.88, 0.616], [0.0, 9.008, 0.616], [1.519, 2.88, 0.616], [-1.519, 6.136, 1.156], [0.0, 0.008, 1.156], [1.519, 6.136, 1.156], [3.038, 5.143, 1.445], [0.0, 5.143, 1.445], [-3.038, 5.143, 1.445], [-1.519, 9.361, 1.775], [0.0, 3.233, 1.775], [1.519, 9.361, 1.775], [-1.519, 7.471, 2.462], [0.0, 1.343, 2.462], [1.519, 7.471, 2.462], [-1.519, 3.399, 3.178], [0.0, 9.527, 3.178], [1.519, 3.399, 3.178], [3.038, 7.636, 3.866], [0.0, 7.636, 3.866], [-3.038, 7.636, 3.866], [3.038, 5.727, 4.196], [0.0, 5.727, 4.196], [-3.038, 5.727, 4.196], [-1.519, 4.734, 4.484], [0.0, 10.861, 4.484], [1.519, 4.734, 4.484], [-1.522, 8.007, 5.03], [0.004, 1.892, 5.034], [1.519, 8.018, 5.026], [-1.526, 4.334, 6.304], [0.001, 10.433, 6.29], [1.526, 4.312, 6.3], [-1.526, 7.482, 6.753], [1.532, 7.492, 6.751], [0.0, 1.414, 6.778], [0.006, 6.554, 7.135], [3.053, 6.566, 7.132], [-3.052, 6.585, 7.217], [-3.056, 4.67, 7.454], [0.004, 4.664, 7.45], [3.054, 4.68, 7.458], [1.53, 8.834, 8.065], [-1.506, 8.817, 8.077], [-0.01, 2.745, 8.104], [-0.007, 10.906, 8.872], [-1.579, 4.78, 8.906], [1.595, 4.769, 8.904], [0.025, 8.79, 9.282], [1.529, 2.881, 9.353], [-1.575, 2.86, 9.462], [0.051, 6.949, 9.844], [3.035, 7.14, 9.909], [-3.006, 7.221, 10.104], [-0.006, 12.229, 10.28], [-1.497, 6.022, 10.36], [1.592, 6.044, 10.448], [0.0, 3.344, 10.581], [1.402, 9.305, 10.654], [-1.432, 9.07, 10.679], [-0.049, 9.698, 11.842], [-0.05, 4.105, 12.16], [-2.155, 8.162, 12.23], [2.178, 4.914, 12.682], [0.125, 11.986, 12.729], [2.266, 9.063, 12.806], [-1.775, 5.69, 12.88], [0.361, 7.261, 13.038], [0.251, 2.284, 13.738], [0.081, 9.67, 14.186], [2.715, 6.866, 14.262], [-1.866, 7.999, 14.765], [0.29, 4.956, 14.79], [-3.85, 6.14, 15.282], [-1.802, 3.286, 15.307], [0.606, 7.532, 15.845], [2.849, 4.544, 15.712], [0.661, 2.707, 16.357], [-1.554, 5.805, 16.438], [3.052, 7.042, 16.898], [0.678, 10.095, 16.969], [0.855, 5.282, 17.432], [-1.462, 8.372, 17.419], [-1.352, 3.528, 17.958], [-3.604, 6.607, 17.967], [3.291, 4.825, 18.512], [1.024, 7.887, 18.481], [1.075, 3.056, 19.03], [-1.192, 6.094, 19.079], [3.516, 7.415, 19.615], [1.16, 10.507, 19.575], [1.314, 5.69, 20.068], [-1.015, 8.695, 20.089], [-3.206, 6.936, 20.656], [-0.945, 3.855, 20.692], [3.693, 5.113, 21.266], [1.456, 8.261, 21.122]]}, "structure_relaxed_in_r2scan": {"lattice_angstrom": [[4.557, 6.128, 0.0], [-4.557, 6.128, 0.0], [-2.409, 0.934, 37.041]], "species": ["Pt", "Pt", "Pt", "Pt", "V", "V", "Pt", "Pt", "Pt", "Pt", "Pt", "V", "V", "Pt", "V", "O", "O", "O", "Ga", "Ga", "Ga", "O", "O", "O", "Ga", "Ga", "Ga", "O", "O", "O", "O", "O", "O", "Ga", "Ga", "Ga", "O", "O", "O", "Ga", "Ga", "Ga", "O", "O", "O", "O", "O", "O", "Ga", "Ga", "Ga", "O", "O", "O", "Ga", "Ga", "Ga", "O", "O", "O", "O", "O", "O", "Ga", "Ga", "Ga", "O", "O", "O", "Ga", "Ga", "Ga", "O", "O", "O", "O", "O", "O", "Ga", "Ga", "Ga", "O", "O", "O", "Ga", "Ga", "Ga", "O", "O", "O", "O", "O", "O", "Ga", "Ga", "Ga", "O", "O", "O", "Ga", "Ga", "Ga", "O", "O", "O", "O", "O", "O", "Ga", "Ga", "Ga", "O", "O", "O", "Ga", "Ga", "Ga", "O", "O", "O", "O", "O", "O", "Ga", "Ga", "Ga", "O", "O", "O", "Ga", "Ga", "Ga", "O", "O", "O", "V", "V", "V", "Pt", "Pt", "Pt", "Pt", "Pt", "Pt", "V", "V", "Pt", "Pt", "Pt", "Pt", "Pt", "Pt", "V", "V", "Pt", "Pt", "Pt", "Pt", "Pt", "Pt", "V", "V", "Pt", "Pt", "Pt", "Pt", "Pt", "Pt", "V", "V", "Pt", "Pt"], "cartesian_positions_angstrom": [[-0.696, 8.757, -15.343], [-2.707, 6.813, -14.652], [-0.451, 3.999, -14.852], [1.736, 5.581, -15.253], [1.969, 8.16, -14.316], [-0.415, 11.399, -14.309], [-0.149, 6.703, -13.724], [-0.359, 1.504, -13.167], [1.842, 3.292, -13.601], [0.039, 9.28, -12.822], [-1.809, 3.759, -12.546], [-3.256, 5.664, -12.462], [0.291, 5.008, -12.189], [2.907, 5.075, -11.999], [1.766, 7.488, -11.956], [0.13, 6.137, -10.706], [-3.115, 6.305, -10.756], [2.938, 6.56, -10.572], [1.596, 3.444, -10.337], [-0.058, 9.568, -10.35], [-1.479, 3.409, -10.194], [1.477, 8.46, -9.966], [0.076, 2.45, -9.804], [-1.514, 8.456, -9.879], [-1.528, 6.596, -9.574], [0.007, 0.561, -9.469], [1.507, 6.594, -9.27], [-0.014, 10.851, -8.9], [-1.53, 4.732, -8.844], [1.551, 4.689, -8.772], [-3.041, 6.757, -8.126], [-0.023, 6.756, -8.092], [3.061, 6.778, -8.033], [-3.046, 4.862, -7.466], [3.046, 4.834, -7.433], [0.006, 4.838, -7.412], [1.518, 9.069, -7.154], [0.003, 2.954, -7.058], [-1.521, 9.07, -7.084], [-3.037, 8.082, -6.81], [-0.004, 8.105, -6.792], [-1.519, 1.993, -6.756], [-1.529, 5.19, -6.27], [0.008, 11.306, -6.275], [1.522, 5.223, -6.249], [3.035, 7.621, -5.006], [0.004, 7.627, -5.026], [-3.039, 7.617, -5.03], [-1.519, 4.751, -4.484], [0.0, 10.878, -4.484], [1.519, 4.751, -4.484], [-1.519, 9.885, -4.196], [0.0, 3.757, -4.196], [1.519, 9.885, -4.196], [-1.519, 7.976, -3.866], [0.0, 1.848, -3.866], [1.519, 7.976, -3.866], [-1.519, 6.085, -3.178], [0.0, 12.213, -3.178], [1.519, 6.085, -3.178], [3.038, 8.141, -2.462], [0.0, 8.141, -2.462], [-3.038, 8.141, -2.462], [3.038, 6.251, -1.775], [0.0, 6.251, -1.775], [-3.038, 6.251, -1.775], [3.038, 4.341, -1.445], [0.0, 4.341, -1.445], [-3.038, 4.341, -1.445], [-1.519, 3.348, -1.156], [0.0, 9.476, -1.156], [1.519, 3.348, -1.156], [-1.519, 6.604, -0.616], [0.0, 0.476, -0.616], [1.519, 6.604, -0.616], [-1.519, 2.88, 0.616], [0.0, 9.008, 0.616], [1.519, 2.88, 0.616], [-1.519, 6.136, 1.156], [0.0, 0.008, 1.156], [1.519, 6.136, 1.156], [3.038, 5.143, 1.445], [0.0, 5.143, 1.445], [-3.038, 5.143, 1.445], [-1.519, 9.361, 1.775], [0.0, 3.233, 1.775], [1.519, 9.361, 1.775], [-1.519, 7.471, 2.462], [0.0, 1.343, 2.462], [1.519, 7.471, 2.462], [-1.519, 3.399, 3.178], [0.0, 9.527, 3.178], [1.519, 3.399, 3.178], [3.038, 7.636, 3.866], [0.0, 7.636, 3.866], [-3.038, 7.636, 3.866], [3.038, 5.727, 4.196], [0.0, 5.727, 4.196], [-3.038, 5.727, 4.196], [-1.519, 4.734, 4.484], [0.0, 10.861, 4.484], [1.519, 4.734, 4.484], [-1.519, 7.993, 5.007], [-0.0, 1.879, 5.015], [1.519, 7.995, 5.009], [-1.525, 4.315, 6.28], [0.001, 10.409, 6.26], [1.523, 4.3, 6.277], [-1.525, 7.476, 6.752], [1.53, 7.484, 6.758], [-0.005, 1.414, 6.784], [0.004, 6.527, 7.08], [3.052, 6.541, 7.074], [-3.056, 6.547, 7.082], [-3.06, 4.653, 7.455], [-0.001, 4.644, 7.462], [3.056, 4.652, 7.454], [1.52, 8.826, 8.049], [-1.497, 8.807, 8.053], [-0.016, 2.742, 8.092], [-0.023, 10.904, 8.829], [-1.578, 4.781, 8.878], [1.592, 4.753, 8.872], [0.026, 8.784, 9.302], [1.526, 2.865, 9.372], [-1.589, 2.886, 9.484], [0.048, 6.929, 9.822], [3.018, 7.153, 9.859], [-3.05, 7.148, 9.831], [-0.018, 12.248, 10.242], [-1.555, 6.08, 10.34], [1.597, 6.042, 10.415], [0.001, 3.355, 10.607], [1.38, 9.305, 10.637], [-1.422, 9.038, 10.651], [-0.05, 9.819, 11.885], [-0.026, 4.143, 12.187], [-1.917, 8.459, 12.388], [2.151, 5.052, 12.675], [0.148, 12.089, 12.707], [2.258, 9.176, 12.807], [-1.77, 5.799, 12.814], [0.392, 7.304, 13.127], [0.288, 2.39, 13.789], [0.147, 9.718, 14.259], [2.778, 6.994, 14.252], [-1.85, 8.124, 14.858], [0.287, 5.048, 14.794], [-3.798, 6.224, 15.263], [-1.784, 3.386, 15.316], [0.655, 7.615, 15.894], [2.923, 4.676, 15.661], [0.664, 2.768, 16.409], [-1.485, 5.906, 16.45], [3.096, 7.122, 16.914], [0.735, 10.208, 16.984], [0.917, 5.308, 17.418], [-1.398, 8.518, 17.484], [-1.309, 3.617, 17.975], [-3.537, 6.73, 17.949], [3.355, 4.952, 18.556], [1.076, 8.026, 18.51], [1.116, 3.162, 19.086], [-1.128, 6.189, 19.071], [3.583, 7.5, 19.631], [1.188, 10.623, 19.591], [1.373, 5.814, 20.081], [-0.966, 8.802, 20.132], [-3.118, 7.076, 20.65], [-0.87, 4.006, 20.72], [3.722, 5.246, 21.31], [1.528, 8.37, 21.142]]}}, {"contact_face": "(103)", "contact_strains_percent": [5.2, -1.8], "area_angstrom2": 55.9, "formula": "Ga48O72Pt36V16", "electron_barrier_eV": 0.26, "hole_barrier_eV": 3.92, "interface_energy_J_per_m2": 1.71, "k_mesh": [4, 4, 1], "largest_force_eV_per_angstrom": 0.076, "relaxation_settled": true, "thickest_mixed_layer_angstrom": 0.0, "contact_atoms": 52, "contact_atoms_over_3.6_angstrom_from_the_semiconductors": 34, "structure_from_the_learned_potential": {"lattice_angstrom": [[4.557, 6.128, 0.0], [-4.557, 6.128, 0.0], [-0.277, -1.628, 36.901]], "species": ["Pt", "Pt", "Pt", "Pt", "V", "V", "Pt", "Pt", "Pt", "Pt", "Pt", "Pt", "V", "V", "V", "O", "O", "O", "Ga", "Ga", "Ga", "O", "O", "O", "Ga", "Ga", "Ga", "O", "O", "O", "O", "O", "O", "Ga", "Ga", "Ga", "O", "O", "O", "Ga", "Ga", "Ga", "O", "O", "O", "O", "O", "O", "Ga", "Ga", "Ga", "O", "O", "O", "Ga", "Ga", "Ga", "O", "O", "O", "O", "O", "O", "Ga", "Ga", "Ga", "O", "O", "O", "Ga", "Ga", "Ga", "O", "O", "O", "O", "O", "O", "Ga", "Ga", "Ga", "O", "O", "O", "Ga", "Ga", "Ga", "O", "O", "O", "O", "O", "O", "Ga", "Ga", "Ga", "O", "O", "O", "Ga", "Ga", "Ga", "O", "O", "O", "O", "O", "O", "Ga", "Ga", "Ga", "O", "O", "O", "Ga", "Ga", "Ga", "O", "O", "O", "O", "O", "O", "Ga", "Ga", "Ga", "O", "O", "O", "Ga", "Ga", "Ga", "O", "O", "O", "V", "V", "V", "Pt", "Pt", "Pt", "Pt", "Pt", "Pt", "V", "V", "Pt", "Pt", "Pt", "Pt", "Pt", "Pt", "V", "V", "Pt", "Pt", "Pt", "Pt", "Pt", "Pt", "V", "V", "Pt", "Pt", "Pt", "Pt", "Pt", "Pt", "V", "V", "Pt", "Pt"], "cartesian_positions_angstrom": [[2.819, 3.808, -15.246], [0.26, 7.067, -15.194], [2.44, 8.649, -14.773], [-4.202, 5.684, -14.573], [0.319, 4.489, -14.228], [-2.129, 7.405, -14.16], [2.344, 6.091, -13.805], [0.297, 9.38, -13.178], [0.038, 2.102, -13.071], [-1.786, 4.42, -12.748], [-0.116, 6.621, -12.63], [2.192, 3.665, -12.627], [-0.38, 11.693, -12.102], [2.218, 7.921, -12.11], [-2.453, 7.292, -11.868], [-3.554, 6.187, -10.856], [2.98, 6.537, -10.816], [-0.014, 6.136, -10.537], [-0.107, 9.56, -10.496], [-1.465, 3.676, -10.4], [1.488, 3.529, -10.315], [1.518, 8.528, -10.208], [-1.611, 8.282, -10.113], [-0.041, 2.561, -9.838], [1.5, 6.607, -9.488], [-0.088, 0.663, -9.41], [-1.391, 6.604, -9.256], [-0.071, 10.788, -8.899], [1.56, 4.704, -8.844], [-1.594, 4.731, -8.84], [-3.07, 6.776, -8.164], [3.004, 6.799, -8.145], [0.063, 6.746, -8.018], [-3.089, 4.815, -7.488], [3.053, 4.793, -7.489], [0.022, 4.815, -7.364], [-1.526, 9.0, -7.22], [1.512, 9.049, -7.207], [-0.001, 2.924, -7.112], [-3.045, 8.073, -6.782], [3.022, 8.104, -6.784], [0.007, 8.123, -6.748], [-1.543, 5.182, -6.295], [-0.013, 11.298, -6.302], [1.558, 5.165, -6.283], [3.032, 7.604, -5.044], [0.001, 7.601, -5.026], [-3.037, 7.592, -5.039], [-1.519, 4.751, -4.484], [0.0, 10.878, -4.484], [1.519, 4.751, -4.484], [-1.519, 9.885, -4.196], [0.0, 3.757, -4.196], [1.519, 9.885, -4.196], [-1.519, 7.976, -3.866], [0.0, 1.848, -3.866], [1.519, 7.976, -3.866], [-1.519, 6.085, -3.178], [0.0, 12.213, -3.178], [1.519, 6.085, -3.178], [3.038, 8.141, -2.462], [0.0, 8.141, -2.462], [-3.038, 8.141, -2.462], [3.038, 6.251, -1.775], [0.0, 6.251, -1.775], [-3.038, 6.251, -1.775], [3.038, 4.341, -1.445], [0.0, 4.341, -1.445], [-3.038, 4.341, -1.445], [-1.519, 3.348, -1.156], [0.0, 9.476, -1.156], [1.519, 3.348, -1.156], [-1.519, 6.604, -0.616], [0.0, 0.476, -0.616], [1.519, 6.604, -0.616], [-1.519, 2.88, 0.616], [0.0, 9.008, 0.616], [1.519, 2.88, 0.616], [-1.519, 6.136, 1.156], [0.0, 0.008, 1.156], [1.519, 6.136, 1.156], [3.038, 5.143, 1.445], [0.0, 5.143, 1.445], [-3.038, 5.143, 1.445], [-1.519, 9.361, 1.775], [0.0, 3.233, 1.775], [1.519, 9.361, 1.775], [-1.519, 7.471, 2.462], [0.0, 1.343, 2.462], [1.519, 7.471, 2.462], [-1.519, 3.399, 3.178], [0.0, 9.527, 3.178], [1.519, 3.399, 3.178], [3.038, 7.636, 3.866], [0.0, 7.636, 3.866], [-3.038, 7.636, 3.866], [3.038, 5.727, 4.196], [0.0, 5.727, 4.196], [-3.038, 5.727, 4.196], [-1.519, 4.734, 4.484], [0.0, 10.861, 4.484], [1.519, 4.734, 4.484], [-1.513, 8.008, 5.044], [-0.002, 1.892, 5.04], [1.518, 8.011, 5.026], [-1.495, 4.303, 6.295], [-0.039, 10.446, 6.282], [1.531, 4.315, 6.302], [1.513, 7.49, 6.748], [-1.502, 7.508, 6.783], [0.007, 1.41, 6.782], [-3.036, 6.559, 7.109], [0.008, 6.563, 7.206], [3.045, 6.61, 7.216], [-3.061, 4.668, 7.364], [3.023, 4.69, 7.488], [0.05, 4.668, 7.488], [1.457, 8.867, 8.016], [-1.487, 8.814, 8.142], [0.032, 2.708, 8.162], [-1.443, 4.752, 8.842], [-0.041, 10.909, 8.842], [1.588, 4.821, 8.902], [-1.648, 2.88, 9.255], [1.606, 2.694, 9.409], [0.018, 9.007, 9.489], [-2.996, 6.922, 9.828], [3.13, 7.326, 10.103], [0.002, 7.086, 10.207], [0.035, 12.085, 10.311], [-1.571, 5.813, 10.397], [1.628, 6.053, 10.491], [1.534, 9.473, 10.536], [-1.462, 9.076, 10.816], [0.514, 3.287, 10.859], [-0.587, 2.183, 11.868], [-0.694, 7.69, 12.109], [1.897, 3.919, 12.104], [3.888, 5.814, 12.622], [1.636, 8.985, 12.634], [-1.252, 5.068, 12.747], [-3.068, 7.375, 13.065], [1.229, 6.235, 13.178], [-0.82, 9.52, 13.804], [-0.895, 2.079, 14.16], [-3.35, 4.987, 14.228], [1.17, 3.802, 14.577], [-0.917, 6.959, 14.777], [1.259, 8.54, 15.197], [3.262, 5.68, 15.244], [-1.24, 4.316, 15.659], [-3.501, 7.32, 15.798], [-1.333, 9.111, 16.342], [0.941, 5.98, 16.301], [0.89, 10.888, 16.845], [3.227, 7.874, 16.938], [-1.461, 6.508, 17.38], [0.798, 3.496, 17.33], [0.691, 8.284, 17.877], [2.977, 5.214, 17.92], [-3.931, 6.991, 18.447], [-1.65, 3.928, 18.447], [-1.731, 8.77, 18.982], [0.555, 5.698, 19.028], [0.446, 10.487, 19.571], [2.704, 7.479, 19.524], [-1.981, 6.109, 19.965], [0.356, 3.094, 20.06], [2.591, 4.87, 20.557], [0.31, 7.999, 20.598], [0.191, 0.534, 21.1], [-2.074, 3.535, 21.248]]}, "structure_relaxed_in_r2scan": {"lattice_angstrom": [[4.557, 6.128, 0.0], [-4.557, 6.128, 0.0], [-0.355, -1.622, 36.864]], "species": ["Pt", "Pt", "Pt", "Pt", "V", "V", "Pt", "Pt", "Pt", "Pt", "Pt", "Pt", "V", "V", "V", "O", "O", "O", "Ga", "Ga", "Ga", "O", "O", "O", "Ga", "Ga", "Ga", "O", "O", "O", "O", "O", "O", "Ga", "Ga", "Ga", "O", "O", "O", "Ga", "Ga", "Ga", "O", "O", "O", "O", "O", "O", "Ga", "Ga", "Ga", "O", "O", "O", "Ga", "Ga", "Ga", "O", "O", "O", "O", "O", "O", "Ga", "Ga", "Ga", "O", "O", "O", "Ga", "Ga", "Ga", "O", "O", "O", "O", "O", "O", "Ga", "Ga", "Ga", "O", "O", "O", "Ga", "Ga", "Ga", "O", "O", "O", "O", "O", "O", "Ga", "Ga", "Ga", "O", "O", "O", "Ga", "Ga", "Ga", "O", "O", "O", "O", "O", "O", "Ga", "Ga", "Ga", "O", "O", "O", "Ga", "Ga", "Ga", "O", "O", "O", "O", "O", "O", "Ga", "Ga", "Ga", "O", "O", "O", "Ga", "Ga", "Ga", "O", "O", "O", "V", "V", "V", "Pt", "Pt", "Pt", "Pt", "Pt", "Pt", "V", "V", "Pt", "Pt", "Pt", "Pt", "Pt", "Pt", "V", "V", "Pt", "Pt", "Pt", "Pt", "Pt", "Pt", "V", "V", "Pt", "Pt", "Pt", "Pt", "Pt", "Pt", "V", "V", "Pt", "Pt"], "cartesian_positions_angstrom": [[2.875, 3.678, -15.192], [0.28, 7.122, -15.174], [2.526, 8.626, -14.716], [-4.188, 5.679, -14.624], [0.363, 4.455, -14.196], [-2.129, 7.333, -14.158], [2.387, 6.05, -13.806], [0.335, 9.368, -13.214], [0.099, 2.071, -13.037], [-1.796, 4.508, -12.764], [-0.042, 6.622, -12.628], [2.242, 3.639, -12.583], [-0.302, 11.639, -12.142], [2.296, 7.878, -12.092], [-2.382, 7.221, -11.839], [-3.522, 6.167, -10.812], [2.993, 6.523, -10.806], [-0.022, 6.138, -10.518], [-0.111, 9.54, -10.529], [-1.492, 3.719, -10.424], [1.466, 3.523, -10.312], [1.514, 8.512, -10.183], [-1.62, 8.268, -10.081], [-0.075, 2.584, -9.803], [1.503, 6.615, -9.504], [-0.094, 0.682, -9.431], [-1.394, 6.605, -9.24], [-0.067, 10.793, -8.848], [1.545, 4.707, -8.811], [-1.59, 4.735, -8.805], [-3.081, 6.788, -8.136], [3.008, 6.806, -8.129], [0.049, 6.758, -7.994], [-3.106, 4.83, -7.5], [3.051, 4.818, -7.493], [0.018, 4.826, -7.38], [-1.532, 9.03, -7.144], [1.509, 9.069, -7.138], [-0.005, 2.944, -7.048], [-3.05, 8.081, -6.783], [3.021, 8.109, -6.792], [0.001, 8.129, -6.749], [-1.545, 5.194, -6.272], [-0.017, 11.324, -6.27], [1.549, 5.184, -6.26], [3.032, 7.625, -5.025], [0.0, 7.621, -5.004], [-3.037, 7.613, -5.017], [-1.519, 4.751, -4.484], [0.0, 10.878, -4.484], [1.519, 4.751, -4.484], [-1.519, 9.885, -4.196], [0.0, 3.757, -4.196], [1.519, 9.885, -4.196], [-1.519, 7.976, -3.866], [0.0, 1.848, -3.866], [1.519, 7.976, -3.866], [-1.519, 6.085, -3.178], [0.0, 12.213, -3.178], [1.519, 6.085, -3.178], [3.038, 8.141, -2.462], [0.0, 8.141, -2.462], [-3.038, 8.141, -2.462], [3.038, 6.251, -1.775], [0.0, 6.251, -1.775], [-3.038, 6.251, -1.775], [3.038, 4.341, -1.445], [0.0, 4.341, -1.445], [-3.038, 4.341, -1.445], [-1.519, 3.348, -1.156], [0.0, 9.476, -1.156], [1.519, 3.348, -1.156], [-1.519, 6.604, -0.616], [0.0, 0.476, -0.616], [1.519, 6.604, -0.616], [-1.519, 2.88, 0.616], [0.0, 9.008, 0.616], [1.519, 2.88, 0.616], [-1.519, 6.136, 1.156], [0.0, 0.008, 1.156], [1.519, 6.136, 1.156], [3.038, 5.143, 1.445], [0.0, 5.143, 1.445], [-3.038, 5.143, 1.445], [-1.519, 9.361, 1.775], [0.0, 3.233, 1.775], [1.519, 9.361, 1.775], [-1.519, 7.471, 2.462], [0.0, 1.343, 2.462], [1.519, 7.471, 2.462], [-1.519, 3.399, 3.178], [0.0, 9.527, 3.178], [1.519, 3.399, 3.178], [3.038, 7.636, 3.866], [0.0, 7.636, 3.866], [-3.038, 7.636, 3.866], [3.038, 5.727, 4.196], [0.0, 5.727, 4.196], [-3.038, 5.727, 4.196], [-1.519, 4.734, 4.484], [0.0, 10.861, 4.484], [1.519, 4.734, 4.484], [-1.512, 7.987, 5.025], [-0.0, 1.872, 5.017], [1.52, 7.991, 5.004], [-1.49, 4.29, 6.272], [-0.027, 10.428, 6.261], [1.54, 4.29, 6.271], [1.522, 7.483, 6.75], [-1.499, 7.503, 6.792], [0.015, 1.404, 6.784], [-3.03, 6.54, 7.049], [0.014, 6.543, 7.138], [3.056, 6.582, 7.144], [-3.051, 4.657, 7.379], [3.03, 4.666, 7.494], [0.073, 4.654, 7.502], [1.476, 8.854, 7.995], [-1.483, 8.807, 8.129], [0.049, 2.696, 8.138], [-1.441, 4.748, 8.807], [-0.019, 10.904, 8.809], [1.593, 4.819, 8.852], [-1.638, 2.878, 9.242], [1.622, 2.673, 9.432], [0.025, 8.996, 9.503], [-2.955, 6.899, 9.802], [3.148, 7.342, 10.082], [0.015, 7.099, 10.182], [0.062, 12.085, 10.31], [-1.537, 5.766, 10.426], [1.639, 6.072, 10.53], [1.549, 9.474, 10.518], [-1.461, 9.086, 10.808], [0.498, 3.315, 10.817], [-0.636, 2.254, 11.84], [-0.757, 7.733, 12.094], [1.844, 3.965, 12.147], [3.858, 5.84, 12.585], [1.583, 8.988, 12.628], [-1.225, 4.977, 12.766], [-3.115, 7.409, 13.041], [1.206, 6.239, 13.205], [-0.842, 9.56, 13.811], [-0.879, 2.155, 14.16], [-3.376, 5.024, 14.2], [1.18, 3.805, 14.631], [-0.978, 6.983, 14.719], [1.269, 8.484, 15.176], [3.226, 5.81, 15.193], [-1.264, 4.333, 15.645], [-3.533, 7.336, 15.771], [-1.324, 9.125, 16.363], [0.875, 5.95, 16.285], [0.864, 10.891, 16.793], [3.232, 7.921, 16.952], [-1.465, 6.565, 17.345], [0.787, 3.496, 17.341], [0.678, 8.294, 17.845], [2.945, 5.232, 17.849], [-3.96, 6.994, 18.433], [-1.681, 3.931, 18.434], [-1.749, 8.758, 19.019], [0.517, 5.696, 19.022], [0.408, 10.492, 19.527], [2.66, 7.425, 19.522], [-2.037, 6.069, 19.915], [0.33, 3.097, 20.075], [2.521, 4.865, 20.505], [0.317, 8.038, 20.584], [0.168, 0.524, 21.097], [-2.1, 3.528, 21.223]]}}, {"contact_face": "(101)", "contact_strains_percent": [5.7, 4.4], "area_angstrom2": 55.9, "formula": "Ga46O69Pt37V14", "electron_barrier_eV": 0.86, "hole_barrier_eV": 3.33, "interface_energy_J_per_m2": 1.53, "rough_electron_barriers_at_the_semiconductors_upper_and_lower_faces_from_the_field_in_its_middle_eV": [0.31, 1.41], "k_mesh": [4, 4, 1], "largest_force_eV_per_angstrom": 0.114, "relaxation_settled": true, "thickest_mixed_layer_angstrom": 0.4, "contact_atoms": 51, "contact_atoms_over_3.6_angstrom_from_the_semiconductors": 33, "structure_from_the_learned_potential": {"lattice_angstrom": [[4.557, 6.128, 0.0], [-4.557, 6.128, 0.0], [0.559, 1.97, 36.489]], "species": ["Pt", "Pt", "Pt", "Pt", "Pt", "Pt", "Pt", "Pt", "Pt", "V", "Ga", "Ga", "V", "O", "O", "O", "Ga", "Ga", "O", "O", "O", "O", "O", "O", "Ga", "Ga", "Ga", "O", "O", "O", "Ga", "Ga", "Ga", "O", "O", "O", "O", "O", "O", "Ga", "Ga", "Ga", "O", "O", "O", "Ga", "Ga", "Ga", "O", "O", "O", "O", "O", "O", "Ga", "Ga", "Ga", "O", "O", "O", "Ga", "Ga", "Ga", "O", "O", "O", "O", "O", "O", "Ga", "Ga", "Ga", "O", "O", "O", "Ga", "Ga", "Ga", "O", "O", "O", "O", "O", "O", "Ga", "Ga", "Ga", "O", "O", "O", "Ga", "Ga", "Ga", "O", "O", "O", "O", "O", "O", "Ga", "Ga", "Ga", "O", "O", "O", "Ga", "Ga", "Ga", "O", "O", "O", "O", "O", "O", "Ga", "Ga", "O", "Ga", "O", "Ga", "O", "Ga", "O", "Ga", "O", "O", "V", "Pt", "V", "V", "Pt", "Pt", "Pt", "Pt", "Pt", "Pt", "Pt", "Pt", "Pt", "V", "V", "V", "Pt", "Pt", "Pt", "Pt", "Pt", "Pt", "Pt", "Pt", "Pt", "V", "V", "V", "Pt", "Pt", "Pt", "Pt", "Pt", "Pt", "Pt", "Pt", "Pt", "V", "V", "V"], "cartesian_positions_angstrom": [[-3.007, 7.731, -13.645], [1.926, 5.712, -13.378], [-2.689, 3.838, -13.326], [-1.022, 1.675, -12.671], [-0.885, 9.901, -12.699], [0.811, 3.594, -12.093], [0.67, 7.713, -12.117], [-1.06, 5.5, -11.658], [-3.725, 6.008, -11.66], [-1.8, 7.898, -11.461], [1.274, 5.541, -10.571], [0.13, 10.03, -10.456], [-1.388, 3.499, -10.169], [1.642, 8.882, -10.133], [-1.689, 8.43, -9.868], [-0.204, 2.432, -9.72], [-0.004, 0.518, -9.366], [-1.499, 6.545, -9.25], [1.503, 4.793, -8.919], [-0.009, 10.776, -8.782], [-1.536, 4.606, -8.75], [-3.041, 6.733, -8.12], [3.198, 6.75, -8.08], [-0.136, 6.738, -8.043], [2.985, 4.895, -7.522], [0.076, 4.895, -7.407], [-3.083, 4.778, -7.313], [1.523, 9.012, -7.164], [-1.535, 9.103, -7.154], [0.017, 2.983, -7.096], [3.064, 8.073, -6.809], [-0.025, 8.105, -6.804], [-3.033, 8.131, -6.794], [-1.53, 5.18, -6.265], [-0.024, 11.312, -6.256], [1.545, 5.249, -6.262], [3.041, 7.626, -5.031], [-0.005, 7.625, -5.035], [-3.036, 7.605, -5.044], [-1.519, 4.751, -4.484], [0.0, 10.878, -4.484], [1.519, 4.751, -4.484], [-1.519, 9.885, -4.196], [0.0, 3.757, -4.196], [1.519, 9.885, -4.196], [-1.519, 7.976, -3.866], [0.0, 1.848, -3.866], [1.519, 7.976, -3.866], [-1.519, 6.085, -3.178], [0.0, 12.213, -3.178], [1.519, 6.085, -3.178], [3.038, 8.141, -2.462], [0.0, 8.141, -2.462], [-3.038, 8.141, -2.462], [3.038, 6.251, -1.775], [0.0, 6.251, -1.775], [-3.038, 6.251, -1.775], [3.038, 4.341, -1.445], [0.0, 4.341, -1.445], [-3.038, 4.341, -1.445], [-1.519, 3.348, -1.156], [0.0, 9.476, -1.156], [1.519, 3.348, -1.156], [-1.519, 6.604, -0.616], [0.0, 0.476, -0.616], [1.519, 6.604, -0.616], [-1.519, 2.88, 0.616], [0.0, 9.008, 0.616], [1.519, 2.88, 0.616], [-1.519, 6.136, 1.156], [0.0, 0.008, 1.156], [1.519, 6.136, 1.156], [3.038, 5.143, 1.445], [0.0, 5.143, 1.445], [-3.038, 5.143, 1.445], [-1.519, 9.361, 1.775], [0.0, 3.233, 1.775], [1.519, 9.361, 1.775], [-1.519, 7.471, 2.462], [0.0, 1.343, 2.462], [1.519, 7.471, 2.462], [-1.519, 3.399, 3.178], [0.0, 9.527, 3.178], [1.519, 3.399, 3.178], [3.038, 7.636, 3.866], [0.0, 7.636, 3.866], [-3.038, 7.636, 3.866], [3.038, 5.727, 4.196], [0.0, 5.727, 4.196], [-3.038, 5.727, 4.196], [-1.519, 4.734, 4.484], [0.0, 10.861, 4.484], [1.519, 4.734, 4.484], [-1.511, 8.002, 5.018], [-0.005, 1.924, 5.028], [1.513, 7.992, 5.047], [-1.524, 4.352, 6.332], [0.019, 10.376, 6.256], [1.514, 4.339, 6.297], [-1.538, 7.464, 6.737], [1.527, 7.484, 6.782], [-0.007, 1.436, 6.777], [-3.07, 6.534, 7.023], [3.059, 6.556, 7.109], [-0.011, 6.586, 7.298], [3.085, 4.656, 7.41], [0.005, 4.664, 7.466], [-3.072, 4.661, 7.472], [-1.493, 8.836, 7.997], [-0.037, 2.777, 8.107], [1.514, 8.801, 8.14], [0.0, 10.92, 8.791], [1.542, 4.797, 8.868], [-1.608, 4.728, 9.071], [-0.03, 8.68, 9.274], [1.525, 2.883, 9.348], [-2.967, 7.168, 9.58], [-1.543, 2.877, 9.546], [3.05, 7.159, 9.856], [-4.486, 6.18, 10.111], [-0.028, 6.911, 10.315], [1.668, 5.931, 10.391], [-1.48, 9.281, 10.47], [-1.745, 6.056, 10.522], [0.14, 3.246, 10.736], [1.19, 9.028, 10.829], [-0.384, 9.848, 11.724], [-3.503, 5.704, 12.266], [0.692, 7.811, 12.324], [0.442, 3.563, 12.454], [2.33, 5.472, 12.719], [-1.787, 7.833, 13.125], [-1.946, 3.588, 13.225], [-0.2, 5.68, 13.685], [-0.153, 1.578, 13.831], [-0.23, 9.865, 14.144], [1.731, 7.598, 14.677], [1.665, 3.649, 14.741], [-2.794, 5.76, 14.822], [-0.929, 3.557, 15.529], [-0.985, 7.7, 15.594], [3.531, 5.694, 15.62], [0.946, 1.603, 16.479], [0.899, 5.676, 16.373], [1.084, 9.737, 16.504], [-1.772, 9.752, 17.227], [2.777, 7.7, 17.245], [-1.815, 5.7, 17.284], [-0.047, 3.658, 17.966], [0.075, 7.681, 18.04], [0.006, 11.799, 18.055], [1.956, 9.762, 18.947], [-2.562, 7.669, 18.903], [1.918, 5.685, 18.824], [-0.649, 1.607, 19.784], [-0.742, 5.679, 19.746], [-0.672, 9.711, 19.709], [1.12, 3.656, 20.376], [1.156, 7.687, 20.63], [-3.455, 5.681, 20.684], [-1.671, 3.65, 21.357], [-1.494, 7.712, 21.4], [2.919, 5.638, 21.278], [0.183, 9.75, 22.114], [0.382, 1.718, 22.214], [0.23, 5.545, 22.139]]}, "structure_relaxed_in_r2scan": {"lattice_angstrom": [[4.557, 6.128, 0.0], [-4.557, 6.128, 0.0], [0.661, 2.262, 36.263]], "species": ["Pt", "Pt", "Pt", "Pt", "Pt", "Pt", "Pt", "Pt", "Pt", "V", "Ga", "Ga", "V", "O", "O", "O", "Ga", "Ga", "O", "O", "O", "O", "O", "O", "Ga", "Ga", "Ga", "O", "O", "O", "Ga", "Ga", "Ga", "O", "O", "O", "O", "O", "O", "Ga", "Ga", "Ga", "O", "O", "O", "Ga", "Ga", "Ga", "O", "O", "O", "O", "O", "O", "Ga", "Ga", "Ga", "O", "O", "O", "Ga", "Ga", "Ga", "O", "O", "O", "O", "O", "O", "Ga", "Ga", "Ga", "O", "O", "O", "Ga", "Ga", "Ga", "O", "O", "O", "O", "O", "O", "Ga", "Ga", "Ga", "O", "O", "O", "Ga", "Ga", "Ga", "O", "O", "O", "O", "O", "O", "Ga", "Ga", "Ga", "O", "O", "O", "Ga", "Ga", "Ga", "O", "O", "O", "O", "O", "O", "Ga", "Ga", "O", "Ga", "O", "Ga", "O", "Ga", "O", "Ga", "O", "O", "V", "Pt", "V", "V", "Pt", "Pt", "Pt", "Pt", "Pt", "Pt", "Pt", "Pt", "Pt", "V", "V", "V", "Pt", "Pt", "Pt", "Pt", "Pt", "Pt", "Pt", "Pt", "Pt", "V", "V", "V", "Pt", "Pt", "Pt", "Pt", "Pt", "Pt", "Pt", "Pt", "Pt", "V", "V", "V"], "cartesian_positions_angstrom": [[-2.997, 7.514, -13.487], [1.681, 5.333, -13.313], [-2.239, 3.536, -12.934], [-0.99, 1.168, -12.486], [-0.415, 9.639, -12.896], [0.546, 3.334, -11.849], [0.953, 7.535, -11.852], [-1.023, 5.702, -11.636], [-3.652, 5.693, -11.552], [-1.752, 8.134, -11.503], [1.276, 5.348, -10.56], [0.003, 9.87, -10.316], [-1.569, 3.516, -10.178], [1.542, 8.758, -9.942], [-1.478, 8.585, -9.848], [-0.269, 2.444, -9.909], [-0.012, 0.524, -9.382], [-1.47, 6.604, -9.305], [1.509, 4.772, -8.844], [-0.019, 10.82, -8.717], [-1.578, 4.629, -8.764], [-3.026, 6.8, -8.167], [3.202, 6.792, -8.081], [-0.157, 6.749, -8.025], [2.987, 4.94, -7.485], [0.071, 4.916, -7.418], [-3.085, 4.818, -7.32], [1.509, 9.05, -7.101], [-1.529, 9.14, -7.091], [0.009, 3.004, -7.113], [3.056, 8.105, -6.812], [-0.031, 8.113, -6.796], [-3.035, 8.159, -6.811], [-1.533, 5.189, -6.259], [-0.011, 11.372, -6.23], [1.533, 5.274, -6.242], [3.042, 7.651, -5.027], [-0.006, 7.633, -5.02], [-3.038, 7.638, -5.044], [-1.519, 4.751, -4.484], [0.0, 10.878, -4.484], [1.519, 4.751, -4.484], [-1.519, 9.885, -4.196], [0.0, 3.757, -4.196], [1.519, 9.885, -4.196], [-1.519, 7.976, -3.866], [0.0, 1.848, -3.866], [1.519, 7.976, -3.866], [-1.519, 6.085, -3.178], [0.0, 12.213, -3.178], [1.519, 6.085, -3.178], [3.038, 8.141, -2.462], [0.0, 8.141, -2.462], [-3.038, 8.141, -2.462], [3.038, 6.251, -1.775], [0.0, 6.251, -1.775], [-3.038, 6.251, -1.775], [3.038, 4.341, -1.445], [0.0, 4.341, -1.445], [-3.038, 4.341, -1.445], [-1.519, 3.348, -1.156], [0.0, 9.476, -1.156], [1.519, 3.348, -1.156], [-1.519, 6.604, -0.616], [0.0, 0.476, -0.616], [1.519, 6.604, -0.616], [-1.519, 2.88, 0.616], [0.0, 9.008, 0.616], [1.519, 2.88, 0.616], [-1.519, 6.136, 1.156], [0.0, 0.008, 1.156], [1.519, 6.136, 1.156], [3.038, 5.143, 1.445], [0.0, 5.143, 1.445], [-3.038, 5.143, 1.445], [-1.519, 9.361, 1.775], [0.0, 3.233, 1.775], [1.519, 9.361, 1.775], [-1.519, 7.471, 2.462], [0.0, 1.343, 2.462], [1.519, 7.471, 2.462], [-1.519, 3.399, 3.178], [0.0, 9.527, 3.178], [1.519, 3.399, 3.178], [3.038, 7.636, 3.866], [0.0, 7.636, 3.866], [-3.038, 7.636, 3.866], [3.038, 5.727, 4.196], [0.0, 5.727, 4.196], [-3.038, 5.727, 4.196], [-1.519, 4.734, 4.484], [0.0, 10.861, 4.484], [1.519, 4.734, 4.484], [-1.516, 7.984, 5.01], [-0.008, 1.899, 5.021], [1.51, 7.975, 5.036], [-1.541, 4.337, 6.311], [0.001, 10.368, 6.242], [1.502, 4.323, 6.282], [-1.559, 7.461, 6.745], [1.508, 7.477, 6.787], [-0.024, 1.428, 6.789], [-3.089, 6.521, 7.008], [3.039, 6.539, 7.073], [-0.03, 6.557, 7.239], [3.061, 4.64, 7.413], [-0.018, 4.643, 7.463], [-3.09, 4.645, 7.472], [-1.52, 8.827, 8.0], [-0.067, 2.772, 8.096], [1.472, 8.794, 8.124], [-0.035, 10.918, 8.77], [1.509, 4.79, 8.856], [-1.658, 4.731, 9.013], [-0.064, 8.693, 9.285], [1.478, 2.902, 9.384], [-3.039, 7.192, 9.583], [-1.604, 2.878, 9.566], [2.995, 7.147, 9.825], [-4.547, 6.18, 10.1], [-0.082, 6.904, 10.259], [1.612, 5.931, 10.405], [-1.497, 9.287, 10.485], [-1.797, 6.062, 10.47], [0.038, 3.277, 10.714], [1.181, 9.022, 10.811], [-0.403, 9.89, 11.74], [-3.548, 5.7, 12.244], [0.683, 7.849, 12.353], [0.286, 3.638, 12.454], [2.313, 5.476, 12.726], [-1.777, 7.841, 13.09], [-2.027, 3.617, 13.27], [-0.22, 5.74, 13.692], [-0.122, 1.553, 13.794], [-0.322, 9.912, 14.201], [1.716, 7.607, 14.645], [1.548, 3.594, 14.634], [-2.84, 5.797, 14.784], [-0.893, 3.439, 15.565], [-0.952, 7.651, 15.536], [3.593, 5.839, 15.619], [0.963, 1.614, 16.458], [0.971, 5.657, 16.338], [1.191, 9.74, 16.473], [-1.625, 9.826, 17.085], [2.772, 7.673, 17.303], [-1.711, 5.69, 17.204], [0.029, 3.662, 17.936], [0.006, 7.699, 17.916], [0.171, 11.807, 18.048], [2.063, 9.943, 18.912], [-2.496, 7.537, 18.888], [2.033, 5.587, 18.74], [-0.451, 1.596, 19.731], [-0.622, 5.665, 19.699], [-0.433, 9.74, 19.709], [1.377, 3.575, 20.249], [1.325, 7.695, 20.382], [-3.26, 5.679, 20.755], [-1.486, 3.594, 21.3], [-1.36, 7.719, 21.371], [3.023, 5.656, 21.149], [0.455, 9.509, 22.145], [0.421, 1.812, 22.115], [0.557, 5.63, 21.959]]}}], "notes_on_the_results": {"notes": ["at electron barriers under 0.31 eV the Fermi level is inside r²SCAN's own conduction band, whose electrons may hold the barrier up", "the search could add or remove atoms at the chemical potentials given, as if from a reservoir, and the interface energy includes what that gained; had the two crystals been their only source, with pure elements left over, the same cells would give 2.07 J/m², or less if those elements reacted in turn", "the valence edge is the highest level on the k-mesh, without spin–orbit coupling, so the gap and the hole barrier may be a little over this method's converged values"]}, "run_times": ["structure search with the learned potential PET-MAD, 3 runs (166 to 172 atoms): 679 to 1,003 s each on 16 vCPUs (AMD EPYC).", "r²SCAN relaxation, 3 runs (166 to 172 atoms): 270 to 790 s each on 16 vCPUs (Intel Xeon).", "r²SCAN single point (172 atoms): 1,500 s on 16 vCPUs (Intel Xeon).", "r²SCAN single point, 2 runs (166 to 172 atoms): 263 to 589 s each on 16 vCPUs (Intel Xeon)."]}